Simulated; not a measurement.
{"material": "PdSb on Si(001)", "family": "metallic compounds on silicon and germanium", "design": {"semiconductor": "Si", "face": "(001)", "contact": "PdSb"}, "name": "PdSb on Si(001)", "semiconductor": "Si", "semiconductor_face": "(001)", "contact": "PdSb", "contact_structure": "relaxed from COD 1538673", "contact_space_group": "P6_3/mmc", "spin": "none, so any magnetic order is left out", "terminating_element": null, "segregated_element": null, "method": "Periodic cells of alternating semiconductor and contact, each with two interfaces and its own orientation of the contact, which takes the strain. The learned potential PET-MAD chose each cell's endings and arrangement. Our DFT code then relaxed all but the semiconductor's middle in r²SCAN (PAW, 480 eV). A barrier joins r²SCAN's Fermi level to the bulk's HSE06 band edges through the electrostatic potential in that middle, with spin–orbit coupling in the valence edge. It and the interface energy are means of the cell's two interfaces. The interface energy is against the bulk semiconductor and the strained contact, whose strain energy is the learned potential's, at the chemical potentials given, which are in the middle of any range that is left free, and against the pure element for any added atoms. That with no reservoir has each cell at the potentials that favour it least, of those that the two crystals allow. A relaxation has settled once its forces are under 0.12 eV/Å and the next step promises under 0.03 eV, or once they are under 0.35 eV/Å and two steps have gained under 0.03 eV.", "check_against_measurements": {"summary": "This method failed its comparison with measurements on such contacts. Against published barriers of 12 compound contacts on Si and Ge, half of them sputtered nitrides and most with one reading, it was 0.30 eV off (root mean square). The difference between two contacts was 0.36 eV off, which is worse than the 0.26 eV of predicting none, and had the right sign in only 7 of 18 pairs that differ by 0.2 eV or more. Three of the nitrides, including the worst miss, had an amorphous layer at the interface, which the calculation lacks, but it fails without them too. SiGe and interface energies are unchecked. So these values are this method's, and aren't known to be a real contact's.", "properties": {}}, "notes": ["every interface is clean and at 0 K; the search lets the outer 3 to 4 Å of each crystal mix, which for a reactive metal can take up most or all of the contact, as that may be only 11 Å thick", "the search is short and can miss the lowest arrangement, and the barriers have no image lowering or band bending", "the k-mesh is shifted to leave out the zone's centre, so states at a band's very edge aren't sampled; a negative barrier means that the Fermi level lies in the band, and its size is rough", "VASP supplied the band edges' small steps from the k-mesh to the true extrema, and the spin–orbit shift"], "caution": "Some of these results are doubtful; see the notes after them.", "electron_barrier_eV": 0.6, "hole_barrier_eV": 0.52, "hse06_band_gap_eV": 1.12, "interface_energy_J_per_m2": 0.6, "interface_energy_with_no_reservoir_J_per_m2": 0.96, "values_are": "means over the cells", "cells_without_a_result": 0, "barrier_standard_error_eV": 0.08, "barrier_standard_error_is": "from the 0.14 eV by which such a contact's cells usually scatter", "chemical_potentials_against_the_elements_eV": {"Si": 0.0, "Pd": -0.44, "Sb": -0.44}, "cells": [{"contact_face": "(10-10)", "contact_strains_percent": [2.3, -6.4], "area_angstrom2": 88.8, "formula": "Pd34Sb24Si100", "electron_barrier_eV": 0.59, "hole_barrier_eV": 0.53, "interface_energy_J_per_m2": 0.46, "rough_electron_barriers_at_the_semiconductors_upper_and_lower_faces_from_the_field_in_its_middle_eV": [0.69, 0.49], "depth_of_the_deepest_atom_whose_bonding_differs_from_the_bulks_angstrom": 4.0, "k_mesh": [4, 2, 1], "largest_force_eV_per_angstrom": 0.068, "relaxation_settled": true, "thickest_mixed_layer_angstrom": 0.7, "contact_atoms": 58, "contact_atoms_over_3.6_angstrom_from_the_semiconductors": 30, "structure_from_the_learned_potential": {"lattice_angstrom": [[7.693, 0.0, 0.0], [0.0, 11.539, 0.0], [2.87, -4.829, 35.059]], "species": ["Sb", "Sb", "Sb", "Sb", "Sb", "Sb", "Sb", "Sb", "Pd", "Pd", "Pd", "Pd", "Pd", "Pd", "Pd", "Pd", "Si", "Si", "Si", "Si", "Si", "Si", "Pd", "Si", "Si", "Si", "Si", "Si", "Si", "Si", "Si", "Si", "Si", "Si", "Si", "Si", "Si", "Si", "Si", "Si", "Si", "Si", "Si", "Si", "Si", "Si", "Si", "Si", "Si", "Si", "Si", "Si", "Si", "Si", "Si", "Si", "Si", "Si", "Si", "Si", "Si", "Si", "Si", "Si", "Si", "Si", "Si", "Si", "Si", "Si", "Si", "Si", "Si", "Si", "Si", "Si", "Si", "Si", "Si", "Si", "Si", "Si", "Si", "Si", "Si", "Si", "Si", "Si", "Si", "Si", "Si", "Si", "Si", "Si", "Si", "Si", "Si", "Si", "Si", "Si", "Si", "Si", "Si", "Si", "Si", "Si", "Si", "Si", "Si", "Si", "Si", "Si", "Si", "Pd", "Pd", "Pd", "Pd", "Si", "Si", "Pd", "Si", "Si", "Pd", "Pd", "Pd", "Pd", "Sb", "Sb", "Sb", "Sb", "Sb", "Sb", "Sb", "Sb", "Pd", "Pd", "Pd", "Pd", "Pd", "Pd", "Pd", "Pd", "Sb", "Sb", "Sb", "Sb", "Sb", "Sb", "Sb", "Sb", "Pd", "Pd", "Pd", "Pd", "Pd", "Pd", "Pd", "Pd"], "cartesian_positions_angstrom": [[6.289, 10.479, -13.942], [2.45, 10.503, -13.977], [2.452, 4.912, -13.939], [6.289, 4.934, -13.908], [1.209, 1.94, -12.978], [5.062, 1.948, -12.971], [0.25, 7.727, -12.79], [4.088, 7.716, -12.731], [7.083, 0.405, -11.773], [3.235, 0.425, -11.756], [7.097, 3.462, -11.714], [3.233, 3.437, -11.708], [5.972, 6.224, -11.429], [2.103, 9.284, -11.522], [2.101, 6.162, -11.507], [5.962, 9.222, -11.436], [4.001, 10.252, -10.314], [4.007, 5.188, -10.323], [0.147, 5.151, -10.235], [0.145, 10.306, -10.24], [7.61, 1.899, -10.009], [3.769, 1.902, -9.993], [0.35, 7.738, -9.82], [2.077, 9.663, -8.954], [2.08, 5.744, -8.948], [5.885, 5.742, -8.926], [5.889, 9.66, -8.934], [1.854, 1.924, -8.711], [5.706, 1.923, -8.709], [5.779, 7.702, -7.578], [1.921, 7.701, -7.587], [1.921, 3.891, -7.459], [5.772, 3.883, -7.449], [1.919, 11.503, -7.452], [5.772, 11.508, -7.444], [3.844, -0.018, -6.104], [3.844, 3.864, -6.106], [3.852, 7.696, -6.166], [0.001, -0.019, -6.101], [0.002, 3.866, -6.105], [0.004, 7.695, -6.165], [3.846, 1.923, -4.76], [3.846, 5.77, -4.76], [3.846, 9.616, -4.76], [0.0, 1.923, -4.76], [0.0, 5.77, -4.76], [0.0, 9.616, -4.76], [5.77, 9.616, -3.4], [5.77, 1.923, -3.4], [5.77, 5.77, -3.4], [1.923, 9.616, -3.4], [1.923, 1.923, -3.4], [1.923, 5.77, -3.4], [5.77, 11.539, -2.04], [5.77, 3.846, -2.04], [5.77, 7.693, -2.04], [1.923, 11.539, -2.04], [1.923, 3.846, -2.04], [1.923, 7.693, -2.04], [0.0, 7.693, -0.68], [0.0, 0.0, -0.68], [0.0, 3.846, -0.68], [3.846, 7.693, -0.68], [3.846, 0.0, -0.68], [3.846, 3.846, -0.68], [0.0, 9.616, 0.68], [0.0, 1.923, 0.68], [0.0, 5.77, 0.68], [3.846, 9.616, 0.68], [3.846, 1.923, 0.68], [3.846, 5.77, 0.68], [1.923, 5.77, 2.04], [1.923, 9.616, 2.04], [1.923, 1.923, 2.04], [5.77, 5.77, 2.04], [5.77, 9.616, 2.04], [5.77, 1.923, 2.04], [1.923, 7.693, 3.4], [1.923, 11.539, 3.4], [1.923, 3.846, 3.4], [5.77, 7.693, 3.4], [5.77, 11.539, 3.4], [5.77, 3.846, 3.4], [3.846, 3.846, 4.76], [3.846, 7.693, 4.76], [3.846, 0.0, 4.76], [0.0, 3.846, 4.76], [0.0, 7.693, 4.76], [0.0, 0.0, 4.76], [3.82, 5.769, 6.078], [3.855, 9.611, 6.16], [3.855, 1.926, 6.159], [7.689, 5.769, 6.043], [7.694, 9.625, 6.158], [7.694, 1.912, 6.157], [5.776, 5.768, 7.349], [1.88, 5.766, 7.406], [1.928, 9.619, 7.537], [1.928, 1.912, 7.536], [5.776, 1.903, 7.564], [5.776, 9.629, 7.567], [1.83, 7.638, 8.82], [5.815, 3.918, 8.796], [1.83, 3.891, 8.819], [5.818, 7.612, 8.8], [2.017, 11.534, 8.928], [5.755, -0.003, 9.033], [3.85, 6.977, 9.891], [3.849, 4.549, 9.893], [7.608, 4.555, 10.195], [7.61, 6.969, 10.198], [0.103, 11.53, 10.311], [3.826, 11.527, 10.518], [5.831, 1.432, 11.333], [5.832, 10.084, 11.338], [1.976, 3.683, 11.293], [1.978, 7.84, 11.293], [0.685, 1.769, 11.817], [0.683, 9.75, 11.817], [3.741, 5.761, 12.053], [4.582, 3.426, 12.075], [4.583, 8.092, 12.07], [3.236, 1.428, 12.42], [3.24, 10.088, 12.428], [7.076, 3.711, 12.432], [7.08, 7.808, 12.439], [1.345, 5.75, 13.344], [5.284, 11.53, 13.717], [1.288, 11.528, 13.771], [5.683, 5.767, 13.798], [3.418, 8.652, 14.808], [3.424, 2.891, 14.796], [7.208, 2.811, 14.915], [7.205, 8.709, 14.924], [5.314, 7.216, 16.19], [5.257, 1.424, 16.138], [1.468, 7.186, 15.997], [1.481, 1.442, 16.146], [5.326, 4.328, 16.166], [5.264, 10.104, 16.146], [1.466, 4.36, 15.967], [1.464, 10.083, 16.164], [7.281, 5.769, 17.402], [7.221, 11.55, 17.472], [3.354, 5.773, 17.404], [3.372, 11.529, 17.472], [5.352, 8.665, 18.535], [5.299, 2.872, 18.494], [1.51, 8.623, 18.481], [1.456, 2.907, 18.438], [3.421, 7.195, 19.818], [3.356, 1.47, 19.806], [7.291, 7.195, 19.821], [7.228, 1.477, 19.825], [3.362, 4.32, 19.738], [3.413, 10.106, 19.848], [7.224, 4.304, 19.774], [7.302, 10.108, 19.837]]}, "structure_relaxed_in_r2scan": {"lattice_angstrom": [[7.693, 0.0, 0.0], [0.0, 11.539, 0.0], [2.836, -4.813, 35.092]], "species": ["Sb", "Sb", "Sb", "Sb", "Sb", "Sb", "Sb", "Sb", "Pd", "Pd", "Pd", "Pd", "Pd", "Pd", "Pd", "Pd", "Si", "Si", "Si", "Si", "Si", "Si", "Pd", "Si", "Si", "Si", "Si", "Si", "Si", "Si", "Si", "Si", "Si", "Si", "Si", "Si", "Si", "Si", "Si", "Si", "Si", "Si", "Si", "Si", "Si", "Si", "Si", "Si", "Si", "Si", "Si", "Si", "Si", "Si", "Si", "Si", "Si", "Si", "Si", "Si", "Si", "Si", "Si", "Si", "Si", "Si", "Si", "Si", "Si", "Si", "Si", "Si", "Si", "Si", "Si", "Si", "Si", "Si", "Si", "Si", "Si", "Si", "Si", "Si", "Si", "Si", "Si", "Si", "Si", "Si", "Si", "Si", "Si", "Si", "Si", "Si", "Si", "Si", "Si", "Si", "Si", "Si", "Si", "Si", "Si", "Si", "Si", "Si", "Si", "Si", "Si", "Si", "Si", "Pd", "Pd", "Pd", "Pd", "Si", "Si", "Pd", "Si", "Si", "Pd", "Pd", "Pd", "Pd", "Sb", "Sb", "Sb", "Sb", "Sb", "Sb", "Sb", "Sb", "Pd", "Pd", "Pd", "Pd", "Pd", "Pd", "Pd", "Pd", "Sb", "Sb", "Sb", "Sb", "Sb", "Sb", "Sb", "Sb", "Pd", "Pd", "Pd", "Pd", "Pd", "Pd", "Pd", "Pd"], "cartesian_positions_angstrom": [[6.344, 10.496, -13.924], [2.532, 10.574, -14.028], [2.525, 4.802, -14.005], [6.361, 4.908, -13.917], [1.198, 1.918, -13.039], [5.088, 1.952, -13.026], [0.297, 7.725, -12.8], [4.101, 7.698, -12.748], [7.133, 0.389, -11.711], [3.24, 0.464, -11.753], [7.146, 3.469, -11.7], [3.237, 3.403, -11.695], [5.956, 6.175, -11.417], [2.121, 9.42, -11.614], [2.112, 6.004, -11.61], [5.931, 9.233, -11.408], [3.993, 10.293, -10.3], [3.998, 5.154, -10.316], [0.145, 5.156, -10.21], [0.136, 10.246, -10.216], [7.637, 1.922, -9.999], [3.789, 1.892, -9.978], [0.686, 7.712, -9.963], [2.1, 9.65, -8.966], [2.109, 5.763, -8.962], [5.885, 5.762, -8.929], [5.872, 9.642, -8.928], [1.868, 1.924, -8.696], [5.726, 1.925, -8.703], [5.767, 7.701, -7.559], [1.925, 7.704, -7.565], [1.911, 3.902, -7.462], [5.755, 3.891, -7.459], [1.909, 11.494, -7.453], [5.763, 11.504, -7.45], [3.839, -0.019, -6.106], [3.836, 3.866, -6.107], [3.853, 7.694, -6.159], [-0.008, -0.022, -6.102], [-0.009, 3.87, -6.11], [0.0, 7.695, -6.161], [3.846, 1.923, -4.76], [3.846, 5.77, -4.76], [3.846, 9.616, -4.76], [0.0, 1.923, -4.76], [0.0, 5.77, -4.76], [0.0, 9.616, -4.76], [5.77, 9.616, -3.4], [5.77, 1.923, -3.4], [5.77, 5.77, -3.4], [1.923, 9.616, -3.4], [1.923, 1.923, -3.4], [1.923, 5.77, -3.4], [5.77, 11.539, -2.04], [5.77, 3.846, -2.04], [5.77, 7.693, -2.04], [1.923, 11.539, -2.04], [1.923, 3.846, -2.04], [1.923, 7.693, -2.04], [0.0, 7.693, -0.68], [0.0, 0.0, -0.68], [0.0, 3.846, -0.68], [3.846, 7.693, -0.68], [3.846, 0.0, -0.68], [3.846, 3.846, -0.68], [0.0, 9.616, 0.68], [0.0, 1.923, 0.68], [0.0, 5.77, 0.68], [3.846, 9.616, 0.68], [3.846, 1.923, 0.68], [3.846, 5.77, 0.68], [1.923, 5.77, 2.04], [1.923, 9.616, 2.04], [1.923, 1.923, 2.04], [5.77, 5.77, 2.04], [5.77, 9.616, 2.04], [5.77, 1.923, 2.04], [1.923, 7.693, 3.4], [1.923, 11.539, 3.4], [1.923, 3.846, 3.4], [5.77, 7.693, 3.4], [5.77, 11.539, 3.4], [5.77, 3.846, 3.4], [3.846, 3.846, 4.76], [3.846, 7.693, 4.76], [3.846, 0.0, 4.76], [0.0, 3.846, 4.76], [0.0, 7.693, 4.76], [0.0, 0.0, 4.76], [3.814, 5.769, 6.08], [3.852, 9.611, 6.156], [3.856, 1.926, 6.158], [7.696, 5.769, 6.043], [7.685, 9.626, 6.157], [7.686, 1.912, 6.158], [5.774, 5.764, 7.336], [1.882, 5.767, 7.42], [1.922, 9.622, 7.532], [1.924, 1.914, 7.531], [5.772, 1.899, 7.568], [5.768, 9.632, 7.562], [1.817, 7.646, 8.818], [5.813, 3.917, 8.791], [1.82, 3.888, 8.818], [5.813, 7.614, 8.785], [1.988, 11.538, 8.931], [5.71, -0.01, 9.028], [3.849, 6.979, 9.88], [3.848, 4.555, 9.885], [7.596, 4.564, 10.187], [7.588, 6.972, 10.188], [0.075, 11.538, 10.313], [3.788, 11.542, 10.517], [5.843, 1.422, 11.343], [5.825, 10.139, 11.341], [1.957, 3.677, 11.274], [1.949, 7.852, 11.271], [0.655, 1.777, 11.837], [0.656, 9.756, 11.83], [3.716, 5.776, 12.042], [4.594, 3.437, 12.012], [4.575, 8.127, 12.002], [3.249, 1.447, 12.45], [3.22, 10.101, 12.454], [7.08, 3.751, 12.44], [7.055, 7.806, 12.433], [1.316, 5.767, 13.382], [5.274, 11.549, 13.78], [1.288, 11.576, 13.832], [5.622, 5.757, 13.85], [3.44, 8.658, 14.807], [3.432, 2.899, 14.804], [7.202, 2.845, 14.944], [7.206, 8.701, 14.932], [5.344, 7.216, 16.218], [5.266, 1.434, 16.154], [1.474, 7.17, 15.976], [1.49, 1.455, 16.184], [5.338, 4.341, 16.226], [5.28, 10.114, 16.149], [1.46, 4.351, 16.057], [1.49, 10.084, 16.155], [7.303, 5.782, 17.432], [7.237, 11.55, 17.472], [3.368, 5.774, 17.44], [3.378, 11.538, 17.456], [5.39, 8.682, 18.56], [5.329, 2.882, 18.538], [1.549, 8.607, 18.468], [1.495, 2.896, 18.502], [3.451, 7.188, 19.801], [3.418, 1.462, 19.836], [7.35, 7.201, 19.821], [7.26, 1.477, 19.843], [3.41, 4.319, 19.798], [3.417, 10.118, 19.828], [7.264, 4.304, 19.816], [7.381, 10.123, 19.818]]}}, {"contact_face": "(10-10)", "contact_strains_percent": [-0.7, -3.6], "area_angstrom2": 88.8, "formula": "Pd35Sb24Si96", "electron_barrier_eV": 0.55, "hole_barrier_eV": 0.57, "interface_energy_J_per_m2": 0.68, "rough_electron_barriers_at_the_semiconductors_upper_and_lower_faces_from_the_field_in_its_middle_eV": [0.48, 0.63], "depth_of_the_deepest_atom_whose_bonding_differs_from_the_bulks_angstrom": 4.1, "k_mesh": [6, 2, 1], "largest_force_eV_per_angstrom": 0.06, "relaxation_settled": true, "thickest_mixed_layer_angstrom": 1.5, "contact_atoms": 59, "contact_atoms_over_3.6_angstrom_from_the_semiconductors": 32, "structure_from_the_learned_potential": {"lattice_angstrom": [[3.846, 3.846, 0.0], [-11.539, 11.539, 0.0], [-0.884, -0.883, 34.289]], "species": ["Sb", "Sb", "Sb", "Sb", "Sb", "Sb", "Sb", "Sb", "Pd", "Pd", "Pd", "Pd", "Pd", "Pd", "Pd", "Pd", "Pd", "Si", "Si", "Si", "Pd", "Si", "Si", "Si", "Si", "Si", "Si", "Si", "Si", "Si", "Si", "Si", "Si", "Si", "Si", "Si", "Si", "Si", "Si", "Si", "Si", "Si", "Si", "Si", "Si", "Si", "Si", "Si", "Si", "Si", "Si", "Si", "Si", "Si", "Si", "Si", "Si", "Si", "Si", "Si", "Si", "Si", "Si", "Si", "Si", "Si", "Si", "Si", "Si", "Si", "Si", "Si", "Si", "Si", "Si", "Si", "Si", "Si", "Si", "Si", "Si", "Si", "Si", "Si", "Si", "Si", "Si", "Si", "Si", "Si", "Si", "Si", "Si", "Si", "Si", "Si", "Si", "Si", "Si", "Si", "Si", "Si", "Si", "Si", "Si", "Si", "Si", "Si", "Pd", "Si", "Si", "Si", "Pd", "Si", "Si", "Pd", "Si", "Pd", "Pd", "Pd", "Pd", "Pd", "Pd", "Sb", "Sb", "Sb", "Sb", "Sb", "Sb", "Sb", "Sb", "Pd", "Pd", "Pd", "Pd", "Pd", "Pd", "Pd", "Pd", "Sb", "Sb", "Sb", "Sb", "Sb", "Sb", "Sb", "Sb", "Pd", "Pd", "Pd", "Pd", "Pd", "Pd", "Pd", "Pd"], "cartesian_positions_angstrom": [[-4.411, 5.983, -14.253], [-9.976, 11.793, -14.161], [-1.494, 3.009, -14.042], [-6.924, 9.015, -14.174], [-3.844, 9.567, -13.297], [-6.53, 12.644, -12.995], [1.762, 3.232, -12.936], [-1.266, 6.298, -12.837], [-3.605, 7.232, -12.093], [-4.29, 11.832, -12.018], [-11.284, 11.274, -11.797], [1.937, 5.546, -11.641], [-0.424, 4.011, -11.644], [-8.718, 12.242, -11.609], [-5.744, 9.182, -11.411], [-2.011, 9.541, -11.343], [-3.423, 4.168, -11.563], [-8.068, 9.98, -10.672], [0.139, 1.84, -10.417], [0.036, 6.011, -10.236], [-6.383, 11.59, -10.141], [-3.778, 8.59, -10.029], [-3.76, 6.059, -9.994], [-7.675, 13.717, -9.955], [-5.735, 9.48, -8.992], [-1.816, 1.922, -8.944], [1.871, 1.971, -8.812], [-1.915, 9.566, -8.807], [-1.801, 5.791, -8.782], [-9.474, 9.727, -8.795], [-5.757, 11.498, -7.593], [-1.861, 3.82, -7.522], [-5.881, 7.673, -7.504], [1.893, 3.904, -7.492], [-1.88, 7.686, -7.41], [-9.619, 11.608, -7.428], [-7.745, 7.684, -6.118], [-7.657, 11.542, -6.142], [-3.781, 3.847, -6.113], [-3.888, 7.691, -6.146], [-11.565, 11.541, -6.121], [0.005, 3.853, -6.109], [-7.693, 9.616, -4.76], [-7.693, 13.462, -4.76], [-3.846, 5.77, -4.76], [-3.846, 9.616, -4.76], [0.0, 1.923, -4.76], [0.0, 5.77, -4.76], [-5.77, 5.77, -3.4], [-5.77, 9.616, -3.4], [-1.923, 1.923, -3.4], [-1.923, 5.77, -3.4], [-9.616, 9.616, -3.4], [-9.616, 13.462, -3.4], [-5.77, 7.693, -2.04], [-5.77, 11.539, -2.04], [-1.923, 3.846, -2.04], [-1.923, 7.693, -2.04], [-9.616, 11.539, -2.04], [1.923, 3.846, -2.04], [-3.846, 3.846, -0.68], [-3.846, 7.693, -0.68], [-11.539, 11.539, -0.68], [0.0, 3.846, -0.68], [-7.693, 7.693, -0.68], [-7.693, 11.539, -0.68], [-3.846, 5.77, 0.68], [-3.846, 9.616, 0.68], [0.0, 1.923, 0.68], [0.0, 5.77, 0.68], [-7.693, 9.616, 0.68], [-7.693, 13.462, 0.68], [-1.923, 1.923, 2.04], [-1.923, 5.77, 2.04], [-9.616, 9.616, 2.04], [-9.616, 13.462, 2.04], [-5.77, 5.77, 2.04], [-5.77, 9.616, 2.04], [-1.923, 3.846, 3.4], [-1.923, 7.693, 3.4], [-9.616, 11.539, 3.4], [1.923, 3.846, 3.4], [-5.77, 7.693, 3.4], [-5.77, 11.539, 3.4], [-11.539, 11.539, 4.76], [0.0, 3.846, 4.76], [-7.693, 7.693, 4.76], [-7.693, 11.539, 4.76], [-3.846, 3.846, 4.76], [-3.846, 7.693, 4.76], [-0.008, 1.909, 6.168], [0.016, 5.773, 6.071], [-7.698, 9.618, 6.129], [-7.676, 13.47, 6.087], [-3.822, 5.76, 6.152], [-3.884, 9.616, 6.136], [-1.955, 9.517, 7.466], [-1.829, 5.792, 7.477], [-9.544, 13.385, 7.491], [1.858, 5.781, 7.507], [-9.632, 9.718, 7.488], [-5.814, 9.64, 7.529], [1.906, 3.793, 8.79], [-5.698, 7.592, 8.774], [-1.9, 3.893, 8.844], [-5.885, 11.682, 8.896], [-1.855, 7.645, 8.942], [-9.514, 11.506, 9.087], [-7.792, 13.222, 9.597], [-0.01, 0.735, 9.922], [0.016, 3.161, 10.065], [-3.871, 11.364, 10.071], [-6.33, 9.648, 10.124], [-3.74, 4.733, 10.106], [-3.811, 7.171, 10.174], [-9.099, 9.701, 10.902], [-7.515, 11.46, 11.09], [2.14, 3.474, 11.334], [-1.044, 6.862, 11.332], [-1.827, 4.088, 11.396], [-3.905, 9.469, 11.562], [-5.685, 7.441, 11.702], [-0.095, 1.806, 12.078], [1.109, 5.706, 12.559], [-6.99, 14.685, 12.701], [-1.575, 8.928, 12.829], [-4.253, 11.929, 12.818], [-1.875, 5.508, 13.745], [-7.486, 11.506, 13.902], [-4.648, 8.491, 13.978], [1.298, 2.804, 14.005], [-5.118, 10.931, 15.179], [-7.937, 13.808, 15.276], [0.443, 5.05, 15.285], [-2.196, 7.879, 15.297], [-7.092, 9.081, 15.132], [-9.878, 11.878, 15.145], [-1.358, 2.99, 14.6], [-4.198, 6.04, 15.035], [-2.699, 10.42, 16.31], [-5.557, 13.356, 16.458], [3.028, 4.736, 16.362], [0.324, 7.534, 16.25], [-6.155, 9.968, 17.551], [-8.995, 12.836, 17.636], [-0.27, 4.285, 17.768], [-3.132, 6.953, 17.611], [-6.457, 12.374, 18.758], [2.068, 3.576, 19.064], [-0.977, 6.46, 19.276], [-3.74, 9.57, 18.66], [-8.444, 10.526, 19.042], [-0.004, 1.804, 18.768], [-2.818, 4.449, 18.692], [-5.526, 7.486, 18.652]]}, "structure_relaxed_in_r2scan": {"lattice_angstrom": [[3.846, 3.846, 0.0], [-11.539, 11.539, 0.0], [-0.926, -0.901, 34.204]], "species": ["Sb", "Sb", "Sb", "Sb", "Sb", "Sb", "Sb", "Sb", "Pd", "Pd", "Pd", "Pd", "Pd", "Pd", "Pd", "Pd", "Pd", "Si", "Si", "Si", "Pd", "Si", "Si", "Si", "Si", "Si", "Si", "Si", "Si", "Si", "Si", "Si", "Si", "Si", "Si", "Si", "Si", "Si", "Si", "Si", "Si", "Si", "Si", "Si", "Si", "Si", "Si", "Si", "Si", "Si", "Si", "Si", "Si", "Si", "Si", "Si", "Si", "Si", "Si", "Si", "Si", "Si", "Si", "Si", "Si", "Si", "Si", "Si", "Si", "Si", "Si", "Si", "Si", "Si", "Si", "Si", "Si", "Si", "Si", "Si", "Si", "Si", "Si", "Si", "Si", "Si", "Si", "Si", "Si", "Si", "Si", "Si", "Si", "Si", "Si", "Si", "Si", "Si", "Si", "Si", "Si", "Si", "Si", "Si", "Si", "Si", "Si", "Si", "Pd", "Si", "Si", "Si", "Pd", "Si", "Si", "Pd", "Si", "Pd", "Pd", "Pd", "Pd", "Pd", "Pd", "Sb", "Sb", "Sb", "Sb", "Sb", "Sb", "Sb", "Sb", "Pd", "Pd", "Pd", "Pd", "Pd", "Pd", "Pd", "Pd", "Sb", "Sb", "Sb", "Sb", "Sb", "Sb", "Sb", "Sb", "Pd", "Pd", "Pd", "Pd", "Pd", "Pd", "Pd", "Pd"], "cartesian_positions_angstrom": [[-4.405, 5.95, -14.246], [-9.939, 11.776, -14.142], [-1.469, 3.005, -14.044], [-6.879, 9.013, -14.125], [-3.821, 9.556, -13.257], [-6.47, 12.615, -13.004], [1.792, 3.221, -12.914], [-1.227, 6.31, -12.845], [-3.597, 7.187, -12.077], [-4.268, 11.817, -11.934], [-11.255, 11.309, -11.76], [1.93, 5.587, -11.662], [-0.398, 4.008, -11.599], [-8.669, 12.244, -11.655], [-5.753, 9.211, -11.406], [-1.971, 9.471, -11.325], [-3.378, 4.167, -11.483], [-8.085, 10.004, -10.679], [0.112, 1.826, -10.383], [0.043, 6.018, -10.221], [-6.4, 11.559, -10.068], [-3.785, 8.597, -10.034], [-3.793, 6.064, -9.965], [-7.704, 13.712, -9.962], [-5.704, 9.48, -8.967], [-1.83, 1.912, -8.927], [1.852, 1.969, -8.81], [-1.942, 9.576, -8.802], [-1.809, 5.77, -8.803], [-9.507, 9.73, -8.812], [-5.753, 11.502, -7.575], [-1.871, 3.816, -7.519], [-5.885, 7.673, -7.498], [1.89, 3.895, -7.482], [-1.894, 7.677, -7.426], [-9.62, 11.605, -7.426], [-7.746, 7.687, -6.111], [-7.654, 11.544, -6.142], [-3.796, 3.845, -6.119], [-3.891, 7.688, -6.147], [-11.565, 11.539, -6.118], [-0.002, 3.854, -6.107], [-7.693, 9.616, -4.76], [-7.693, 13.462, -4.76], [-3.846, 5.77, -4.76], [-3.846, 9.616, -4.76], [0.0, 1.923, -4.76], [0.0, 5.77, -4.76], [-5.77, 5.77, -3.4], [-5.77, 9.616, -3.4], [-1.923, 1.923, -3.4], [-1.923, 5.77, -3.4], [-9.616, 9.616, -3.4], [-9.616, 13.462, -3.4], [-5.77, 7.693, -2.04], [-5.77, 11.539, -2.04], [-1.923, 3.846, -2.04], [-1.923, 7.693, -2.04], [-9.616, 11.539, -2.04], [1.923, 3.846, -2.04], [-3.846, 3.846, -0.68], [-3.846, 7.693, -0.68], [-11.539, 11.539, -0.68], [0.0, 3.846, -0.68], [-7.693, 7.693, -0.68], [-7.693, 11.539, -0.68], [-3.846, 5.77, 0.68], [-3.846, 9.616, 0.68], [0.0, 1.923, 0.68], [0.0, 5.77, 0.68], [-7.693, 9.616, 0.68], [-7.693, 13.462, 0.68], [-1.923, 1.923, 2.04], [-1.923, 5.77, 2.04], [-9.616, 9.616, 2.04], [-9.616, 13.462, 2.04], [-5.77, 5.77, 2.04], [-5.77, 9.616, 2.04], [-1.923, 3.846, 3.4], [-1.923, 7.693, 3.4], [-9.616, 11.539, 3.4], [1.923, 3.846, 3.4], [-5.77, 7.693, 3.4], [-5.77, 11.539, 3.4], [-11.539, 11.539, 4.76], [0.0, 3.846, 4.76], [-7.693, 7.693, 4.76], [-7.693, 11.539, 4.76], [-3.846, 3.846, 4.76], [-3.846, 7.693, 4.76], [-0.0, 1.911, 6.17], [0.018, 5.777, 6.076], [-7.695, 9.618, 6.131], [-7.678, 13.473, 6.088], [-3.829, 5.766, 6.154], [-3.887, 9.62, 6.138], [-1.966, 9.524, 7.475], [-1.838, 5.8, 7.472], [-9.543, 13.398, 7.494], [1.87, 5.798, 7.506], [-9.631, 9.732, 7.48], [-5.816, 9.648, 7.532], [1.895, 3.814, 8.782], [-5.667, 7.6, 8.788], [-1.903, 3.905, 8.838], [-5.868, 11.702, 8.894], [-1.85, 7.652, 8.933], [-9.53, 11.507, 9.09], [-7.818, 13.144, 9.653], [-0.018, 0.766, 9.883], [0.026, 3.176, 10.055], [-3.867, 11.38, 10.065], [-6.339, 9.647, 10.071], [-3.758, 4.683, 10.09], [-3.791, 7.11, 10.164], [-9.115, 9.713, 10.883], [-7.514, 11.425, 11.167], [2.154, 3.483, 11.316], [-1.042, 6.84, 11.38], [-1.796, 4.1, 11.361], [-3.905, 9.47, 11.512], [-5.679, 7.415, 11.638], [-0.065, 1.8, 12.062], [1.152, 5.738, 12.63], [-6.966, 14.691, 12.714], [-1.568, 8.93, 12.835], [-4.279, 11.918, 12.81], [-1.874, 5.493, 13.748], [-7.486, 11.468, 13.884], [-4.636, 8.487, 13.961], [1.293, 2.796, 14.02], [-5.122, 10.907, 15.168], [-7.927, 13.791, 15.217], [0.459, 5.076, 15.272], [-2.171, 7.866, 15.271], [-7.085, 9.045, 15.097], [-9.883, 11.872, 15.156], [-1.334, 3.019, 14.706], [-4.195, 6.049, 15.017], [-2.704, 10.396, 16.297], [-5.544, 13.338, 16.447], [3.028, 4.707, 16.358], [0.306, 7.542, 16.288], [-6.182, 9.934, 17.511], [-8.982, 12.821, 17.596], [-0.256, 4.228, 17.697], [-3.15, 6.926, 17.547], [-6.46, 12.339, 18.716], [2.08, 3.526, 19.047], [-0.946, 6.454, 19.153], [-3.779, 9.564, 18.629], [-8.462, 10.499, 18.975], [-0.019, 1.774, 18.742], [-2.776, 4.46, 18.691], [-5.517, 7.438, 18.629]]}}, {"contact_face": "(10-11)", "contact_strains_percent": [-0.1, -5.5], "area_angstrom2": 103.6, "formula": "Pd39Sb32Si125", "electron_barrier_eV": 0.67, "hole_barrier_eV": 0.45, "interface_energy_J_per_m2": 0.67, "k_mesh": [4, 2, 1], "largest_force_eV_per_angstrom": 0.095, "relaxation_settled": true, "thickest_mixed_layer_angstrom": 0.4, "contact_atoms": 71, "contact_atoms_over_3.6_angstrom_from_the_semiconductors": 41, "structure_from_the_learned_potential": {"lattice_angstrom": [[3.846, 7.693, 0.0], [-11.539, 3.846, 0.0], [2.217, 0.515, 37.806]], "species": ["Pd", "Pd", "Pd", "Pd", "Sb", "Sb", "Sb", "Sb", "Pd", "Sb", "Sb", "Pd", "Pd", "Pd", "Sb", "Sb", "Pd", "Pd", "Pd", "Pd", "Pd", "Si", "Si", "Si", "Si", "Si", "Si", "Si", "Si", "Si", "Si", "Si", "Si", "Si", "Si", "Si", "Si", "Si", "Si", "Si", "Si", "Si", "Si", "Si", "Si", "Si", "Si", "Si", "Si", "Si", "Si", "Si", "Si", "Si", "Si", "Si", "Si", "Si", "Si", "Si", "Si", "Si", "Si", "Si", "Si", "Si", "Si", "Si", "Si", "Si", "Si", "Si", "Si", "Si", "Si", "Si", "Si", "Si", "Si", "Si", "Si", "Si", "Si", "Si", "Si", "Si", "Si", "Si", "Si", "Si", "Si", "Si", "Si", "Si", "Si", "Si", "Si", "Si", "Si", "Si", "Si", "Si", "Si", "Si", "Si", "Si", "Si", "Si", "Si", "Si", "Si", "Si", "Si", "Si", "Si", "Si", "Si", "Si", "Si", "Si", "Si", "Si", "Si", "Si", "Si", "Si", "Si", "Si", "Si", "Si", "Si", "Si", "Si", "Si", "Si", "Si", "Si", "Si", "Si", "Pd", "Si", "Si", "Si", "Si", "Si", "Si", "Si", "Pd", "Pd", "Pd", "Pd", "Pd", "Sb", "Sb", "Pd", "Sb", "Pd", "Sb", "Pd", "Sb", "Pd", "Sb", "Sb", "Sb", "Pd", "Pd", "Pd", "Pd", "Sb", "Sb", "Sb", "Sb", "Pd", "Pd", "Pd", "Pd", "Sb", "Sb", "Sb", "Sb", "Pd", "Pd", "Pd", "Pd", "Sb", "Sb", "Sb", "Sb", "Pd", "Pd", "Pd", "Pd", "Sb", "Sb", "Sb", "Sb"], "cartesian_positions_angstrom": [[-8.662, 8.042, -17.101], [-4.821, 2.137, -17.088], [-1.139, 3.258, -17.067], [-4.633, 8.926, -16.944], [-7.766, 5.731, -15.858], [-0.316, 7.457, -15.914], [-4.138, 6.418, -15.798], [-0.538, 1.292, -15.306], [2.293, 6.612, -15.59], [-6.816, 9.413, -15.395], [0.781, 4.344, -15.4], [-8.691, 3.398, -15.042], [-1.739, 5.332, -15.257], [-5.642, 4.251, -15.234], [-3.137, 3.105, -15.067], [-2.641, 9.502, -14.913], [-9.863, 5.966, -14.156], [-4.797, 8.299, -13.994], [-7.574, 7.472, -13.851], [0.919, 8.477, -13.78], [-1.976, 7.288, -13.221], [2.119, 6.637, -13.013], [-9.482, 3.988, -12.909], [-1.946, 4.834, -12.875], [-5.725, 4.507, -12.84], [1.87, 4.235, -12.744], [-5.765, 6.833, -12.423], [-0.121, 7.638, -11.754], [-7.628, 11.352, -11.69], [-3.793, 3.994, -11.612], [-3.659, 7.69, -11.637], [-7.607, 3.893, -11.537], [-0.127, 3.928, -11.593], [-7.725, 7.632, -11.355], [-3.831, 1.931, -10.384], [-0.08, 1.863, -10.378], [-3.782, 9.609, -10.257], [0.003, 5.829, -10.204], [-3.848, 5.825, -10.147], [-7.599, 9.61, -10.121], [-7.766, 5.705, -10.063], [-1.952, 1.902, -8.942], [-5.707, 1.939, -8.905], [-9.748, 5.742, -8.857], [1.943, 5.783, -8.85], [-5.674, 9.61, -8.816], [-5.78, 5.789, -8.79], [-1.905, 5.806, -8.813], [-1.923, 3.828, -7.527], [1.888, 3.84, -7.505], [1.921, 7.71, -7.503], [-1.898, 7.732, -7.483], [-5.752, 3.836, -7.489], [-9.627, 3.846, -7.47], [-5.755, 7.704, -7.444], [-0.011, -0.004, -6.12], [-0.017, 3.844, -6.128], [-7.685, 3.85, -6.127], [-7.712, 7.693, -6.131], [0.013, 7.699, -6.119], [-3.833, 3.84, -6.13], [-3.823, 7.699, -6.113], [0.0, 1.923, -4.76], [0.0, 5.77, -4.76], [-7.693, 5.77, -4.76], [-7.693, 9.616, -4.76], [-3.846, 1.923, -4.76], [-3.846, 5.77, -4.76], [-3.846, 9.616, -4.76], [-5.77, 9.616, -3.4], [-9.616, 5.77, -3.4], [-5.77, 1.923, -3.4], [-5.77, 5.77, -3.4], [1.923, 5.77, -3.4], [-1.923, 1.923, -3.4], [-1.923, 5.77, -3.4], [-9.616, 3.846, -2.04], [-9.616, 7.693, -2.04], [-5.77, 3.846, -2.04], [-5.77, 7.693, -2.04], [1.923, 7.693, -2.04], [-1.923, 3.846, -2.04], [-1.923, 7.693, -2.04], [-3.846, 7.693, -0.68], [-7.693, 3.846, -0.68], [0.0, 7.693, -0.68], [-3.846, 3.846, -0.68], [-7.693, 7.693, -0.68], [0.0, 0.0, -0.68], [0.0, 3.846, -0.68], [-3.846, 9.616, 0.68], [-7.693, 5.77, 0.68], [-3.846, 1.923, 0.68], [-3.846, 5.77, 0.68], [-7.693, 9.616, 0.68], [0.0, 1.923, 0.68], [0.0, 5.77, 0.68], [-1.923, 5.77, 2.04], [-5.77, 1.923, 2.04], [1.923, 5.77, 2.04], [-1.923, 1.923, 2.04], [-5.77, 5.77, 2.04], [-5.77, 9.616, 2.04], [-9.616, 5.77, 2.04], [-1.923, 7.693, 3.4], [-5.77, 3.846, 3.4], [1.923, 7.693, 3.4], [-1.923, 3.846, 3.4], [-5.77, 7.693, 3.4], [-9.616, 3.846, 3.4], [-9.616, 7.693, 3.4], [0.0, 3.846, 4.76], [0.0, 7.693, 4.76], [-7.693, 7.693, 4.76], [0.0, 0.0, 4.76], [-3.846, 3.846, 4.76], [-3.846, 7.693, 4.76], [-7.693, 3.846, 4.76], [-0.034, 5.786, 6.116], [-3.765, 1.936, 6.125], [-7.692, 9.619, 6.086], [0.017, 1.909, 6.126], [-3.911, 5.755, 6.124], [-3.833, 9.624, 6.121], [-7.707, 5.748, 6.173], [1.929, 5.811, 7.434], [-5.705, 1.949, 7.423], [-1.993, 5.747, 7.452], [-5.794, 9.625, 7.463], [-5.791, 5.672, 7.572], [-9.653, 5.677, 7.559], [-1.841, 1.992, 7.557], [-1.966, 7.705, 8.725], [1.744, 3.865, 8.751], [-5.872, 7.674, 8.796], [1.999, 7.712, 8.862], [-5.697, 3.726, 8.961], [-9.633, 3.722, 9.025], [-1.838, 3.959, 8.968], [-0.106, 1.158, 10.038], [-3.95, 8.41, 9.988], [-7.887, 8.116, 10.006], [0.014, 7.217, 9.981], [-7.615, 3.106, 10.221], [-3.716, 3.665, 10.317], [0.026, 4.767, 10.282], [-7.607, 10.41, 10.468], [-3.58, 6.104, 10.843], [-9.849, 6.923, 11.084], [-1.768, 8.377, 11.15], [-2.893, 1.489, 11.231], [-5.95, 7.73, 11.335], [-9.304, 4.552, 12.459], [-5.529, 5.364, 12.563], [-6.973, 3.119, 12.569], [-0.7, 2.517, 12.549], [-6.917, 9.988, 12.791], [2.043, 7.135, 12.675], [-3.114, 3.97, 12.745], [-1.816, 6.31, 12.848], [0.454, 4.928, 12.802], [-8.31, 7.707, 13.152], [-4.635, 1.879, 13.312], [-4.575, 8.735, 13.425], [0.001, 0.619, 14.399], [-7.624, 5.376, 14.441], [-3.91, 6.271, 14.561], [0.026, 7.187, 14.602], [-6.909, 3.144, 15.767], [-6.883, 9.867, 15.718], [-2.999, 3.925, 15.643], [0.803, 4.851, 15.662], [-4.482, 8.596, 16.167], [-8.268, 7.571, 16.103], [-4.543, 1.774, 16.066], [-0.598, 2.681, 16.194], [-2.108, 7.229, 16.415], [-5.897, 6.326, 16.43], [1.8, 8.18, 16.321], [-9.718, 5.332, 16.227], [-5.102, 4.029, 17.632], [-8.952, 3.234, 17.687], [-1.329, 4.943, 17.597], [2.476, 5.878, 17.602], [-4.332, 8.589, 18.948], [-8.265, 7.426, 18.952], [-4.374, 1.713, 18.847], [-0.491, 2.655, 18.907], [-5.735, 6.278, 19.213], [-9.564, 5.184, 19.777], [-1.999, 7.18, 19.224], [1.885, 8.146, 19.099], [-3.361, 4.926, 19.543], [-7.124, 4.018, 19.615], [0.401, 5.974, 19.463], [-7.227, 10.745, 19.373]]}, "structure_relaxed_in_r2scan": {"lattice_angstrom": [[3.846, 7.693, 0.0], [-11.539, 3.846, 0.0], [2.211, 0.427, 37.767]], "species": ["Pd", "Pd", "Pd", "Pd", "Sb", "Sb", "Sb", "Sb", "Pd", "Sb", "Sb", "Pd", "Pd", "Pd", "Sb", "Sb", "Pd", "Pd", "Pd", "Pd", "Pd", "Si", "Si", "Si", "Si", "Si", "Si", "Si", "Si", "Si", "Si", "Si", "Si", "Si", "Si", "Si", "Si", "Si", "Si", "Si", "Si", "Si", "Si", "Si", "Si", "Si", "Si", "Si", "Si", "Si", "Si", "Si", "Si", "Si", "Si", "Si", "Si", "Si", "Si", "Si", "Si", "Si", "Si", "Si", "Si", "Si", "Si", "Si", "Si", "Si", "Si", "Si", "Si", "Si", "Si", "Si", "Si", "Si", "Si", "Si", "Si", "Si", "Si", "Si", "Si", "Si", "Si", "Si", "Si", "Si", "Si", "Si", "Si", "Si", "Si", "Si", "Si", "Si", "Si", "Si", "Si", "Si", "Si", "Si", "Si", "Si", "Si", "Si", "Si", "Si", "Si", "Si", "Si", "Si", "Si", "Si", "Si", "Si", "Si", "Si", "Si", "Si", "Si", "Si", "Si", "Si", "Si", "Si", "Si", "Si", "Si", "Si", "Si", "Si", "Si", "Si", "Si", "Si", "Si", "Pd", "Si", "Si", "Si", "Si", "Si", "Si", "Si", "Pd", "Pd", "Pd", "Pd", "Pd", "Sb", "Sb", "Pd", "Sb", "Pd", "Sb", "Pd", "Sb", "Pd", "Sb", "Sb", "Sb", "Pd", "Pd", "Pd", "Pd", "Sb", "Sb", "Sb", "Sb", "Pd", "Pd", "Pd", "Pd", "Sb", "Sb", "Sb", "Sb", "Pd", "Pd", "Pd", "Pd", "Sb", "Sb", "Sb", "Sb", "Pd", "Pd", "Pd", "Pd", "Sb", "Sb", "Sb", "Sb"], "cartesian_positions_angstrom": [[-8.631, 8.054, -17.042], [-4.757, 2.224, -17.07], [-1.155, 3.3, -17.09], [-4.656, 8.96, -16.954], [-7.744, 5.733, -15.905], [-0.355, 7.525, -15.865], [-4.154, 6.469, -15.758], [-0.476, 1.274, -15.489], [2.256, 6.614, -15.571], [-6.859, 9.392, -15.377], [0.757, 4.35, -15.379], [-8.756, 3.414, -15.138], [-1.761, 5.336, -15.252], [-5.62, 4.264, -15.247], [-3.098, 3.063, -15.004], [-2.66, 9.524, -14.955], [-9.874, 5.932, -14.193], [-4.823, 8.398, -13.924], [-7.585, 7.423, -13.828], [0.956, 8.398, -13.701], [-1.983, 7.261, -13.213], [2.168, 6.534, -13.077], [-9.465, 3.916, -12.947], [-1.936, 4.812, -12.862], [-5.697, 4.51, -12.852], [1.879, 4.169, -12.699], [-5.736, 6.842, -12.437], [-0.165, 7.663, -11.73], [-7.623, 11.343, -11.719], [-3.787, 3.999, -11.589], [-3.641, 7.687, -11.591], [-7.591, 3.898, -11.558], [-0.13, 3.904, -11.565], [-7.69, 7.622, -11.328], [-3.85, 1.938, -10.365], [-0.094, 1.835, -10.374], [-3.775, 9.624, -10.256], [0.003, 5.83, -10.203], [-3.842, 5.826, -10.118], [-7.598, 9.611, -10.131], [-7.768, 5.693, -10.059], [-1.958, 1.885, -8.932], [-5.715, 1.956, -8.886], [-9.752, 5.728, -8.861], [1.944, 5.78, -8.852], [-5.677, 9.614, -8.822], [-5.784, 5.79, -8.781], [-1.896, 5.802, -8.798], [-1.918, 3.82, -7.524], [1.891, 3.832, -7.512], [1.919, 7.699, -7.496], [-1.902, 7.735, -7.479], [-5.754, 3.845, -7.473], [-9.628, 3.842, -7.466], [-5.758, 7.709, -7.446], [-0.01, -0.007, -6.117], [-0.012, 3.842, -6.129], [-7.689, 3.852, -6.122], [-7.714, 7.693, -6.132], [0.01, 7.699, -6.117], [-3.828, 3.841, -6.127], [-3.827, 7.699, -6.112], [0.0, 1.923, -4.76], [0.0, 5.77, -4.76], [-7.693, 5.77, -4.76], [-7.693, 9.616, -4.76], [-3.846, 1.923, -4.76], [-3.846, 5.77, -4.76], [-3.846, 9.616, -4.76], [-5.77, 9.616, -3.4], [-9.616, 5.77, -3.4], [-5.77, 1.923, -3.4], [-5.77, 5.77, -3.4], [1.923, 5.77, -3.4], [-1.923, 1.923, -3.4], [-1.923, 5.77, -3.4], [-9.616, 3.846, -2.04], [-9.616, 7.693, -2.04], [-5.77, 3.846, -2.04], [-5.77, 7.693, -2.04], [1.923, 7.693, -2.04], [-1.923, 3.846, -2.04], [-1.923, 7.693, -2.04], [-3.846, 7.693, -0.68], [-7.693, 3.846, -0.68], [0.0, 7.693, -0.68], [-3.846, 3.846, -0.68], [-7.693, 7.693, -0.68], [0.0, 0.0, -0.68], [0.0, 3.846, -0.68], [-3.846, 9.616, 0.68], [-7.693, 5.77, 0.68], [-3.846, 1.923, 0.68], [-3.846, 5.77, 0.68], [-7.693, 9.616, 0.68], [0.0, 1.923, 0.68], [0.0, 5.77, 0.68], [-1.923, 5.77, 2.04], [-5.77, 1.923, 2.04], [1.923, 5.77, 2.04], [-1.923, 1.923, 2.04], [-5.77, 5.77, 2.04], [-5.77, 9.616, 2.04], [-9.616, 5.77, 2.04], [-1.923, 7.693, 3.4], [-5.77, 3.846, 3.4], [1.923, 7.693, 3.4], [-1.923, 3.846, 3.4], [-5.77, 7.693, 3.4], [-9.616, 3.846, 3.4], [-9.616, 7.693, 3.4], [0.0, 3.846, 4.76], [0.0, 7.693, 4.76], [-7.693, 7.693, 4.76], [0.0, 0.0, 4.76], [-3.846, 3.846, 4.76], [-3.846, 7.693, 4.76], [-7.693, 3.846, 4.76], [-0.018, 5.789, 6.123], [-3.761, 1.947, 6.115], [-7.686, 9.617, 6.084], [0.023, 1.906, 6.12], [-3.898, 5.756, 6.122], [-3.83, 9.629, 6.115], [-7.706, 5.746, 6.174], [1.946, 5.823, 7.44], [-5.694, 1.988, 7.405], [-1.977, 5.769, 7.45], [-5.786, 9.628, 7.452], [-5.783, 5.67, 7.561], [-9.652, 5.663, 7.558], [-1.832, 2.026, 7.537], [-1.97, 7.749, 8.679], [1.713, 3.856, 8.73], [-5.886, 7.67, 8.765], [2.018, 7.751, 8.823], [-5.672, 3.747, 8.97], [-9.594, 3.697, 9.035], [-1.812, 3.988, 8.963], [-0.069, 1.016, 10.119], [-3.941, 8.364, 9.954], [-7.915, 8.1, 9.954], [0.023, 7.284, 9.926], [-7.569, 3.076, 10.228], [-3.688, 3.71, 10.318], [0.035, 4.838, 10.277], [-7.438, 10.302, 10.549], [-3.695, 6.1, 10.945], [-9.897, 6.954, 11.076], [-1.808, 8.338, 11.137], [-2.932, 1.526, 11.267], [-5.971, 7.8, 11.306], [-9.359, 4.545, 12.438], [-5.614, 5.41, 12.621], [-7.002, 3.128, 12.601], [-0.732, 2.515, 12.643], [-6.938, 9.969, 12.888], [2.036, 7.164, 12.69], [-3.182, 3.955, 12.822], [-1.822, 6.276, 12.83], [0.455, 4.91, 12.829], [-8.398, 7.72, 13.198], [-4.691, 1.834, 13.313], [-4.579, 8.708, 13.416], [-0.005, 0.62, 14.455], [-7.712, 5.378, 14.444], [-3.904, 6.258, 14.581], [0.005, 7.161, 14.613], [-6.933, 3.121, 15.729], [-6.89, 9.864, 15.744], [-3.02, 3.933, 15.681], [0.814, 4.865, 15.691], [-4.524, 8.551, 16.167], [-8.27, 7.565, 16.125], [-4.539, 1.75, 16.061], [-0.62, 2.691, 16.164], [-2.125, 7.224, 16.426], [-5.93, 6.263, 16.374], [1.79, 8.177, 16.309], [-9.735, 5.346, 16.353], [-5.152, 3.993, 17.609], [-8.932, 3.159, 17.661], [-1.311, 4.95, 17.582], [2.507, 5.901, 17.6], [-4.322, 8.566, 18.938], [-8.245, 7.489, 18.924], [-4.38, 1.727, 18.854], [-0.509, 2.637, 18.852], [-5.716, 6.275, 19.13], [-9.587, 5.229, 19.462], [-1.985, 7.149, 19.209], [1.872, 8.133, 19.104], [-3.358, 4.886, 19.478], [-7.144, 4.028, 19.616], [0.413, 5.956, 19.467], [-7.224, 10.719, 19.393]]}}], "notes_on_the_results": {"notes": ["in 1 of its 3 cells the two crystals have mixed, so the interface isn't abrupt: the barrier there is that of the mixed layer found, and not of the contact's own crystal and face, and the interface energy includes the heat of that reaction, as far as this thin cell and short search let it go", "the search could add or remove atoms at the chemical potentials given, as if from a reservoir, and the interface energy includes what that gained; had the two crystals been their only source, with pure elements left over, the same cells would give 0.96 J/m², or less if those elements reacted in turn"]}, "run_times": ["structure search with the learned potential PET-MAD, 3 runs (155 to 196 atoms): 612 to 733 s each on 16 vCPUs (AMD EPYC, Intel Xeon).", "r²SCAN relaxation in our DFT code, 3 runs (155 to 196 atoms): 277 to 307 s each on 16 vCPUs (AMD EPYC, Intel Xeon).", "r²SCAN single point in our DFT code (158 atoms): 482 s on 16 vCPUs (AMD EPYC).", "r²SCAN single point in our DFT code, 2 runs (155 to 196 atoms): 163 to 302 s each on 16 vCPUs (AMD EPYC)."]}